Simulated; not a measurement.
{"formula": "Ca3Ge2P4", "space_group": "P2_1/c", "property": "Bader charges", "method": {"name": "r²SCAN, with Bader's analysis of the density", "program": "our DFT code", "known_error": "In our tests on over 100 crystals, our DFT code's and VASP's mean charges of an element differed by 0.01 e in the median, and by about 0.3 e at most, in perchlorates, where our DFT code's match a calculation with all the electrons."}, "notes": ["Sites are numbered by element in the order of the structure's list, and are given only where an element's atoms differ by 0.05 e or more.", "A Bader charge is not an oxidation state: in a salt it's usually smaller, and in an alloy it also counts how the atoms share the space.", "Our own script averages the atoms' charges, and gives any maximum of the density on a bond between two like atoms of a non-metal or metalloid to those atoms."], "values": {"mean_charges_e": {"Ca": 1.47, "Ge": 0.53, "P": -1.36}, "charges_of_unlike_sites_e": {"P1": -1.51, "P2": -1.23, "P3": -1.19, "P4": -1.53}, "mean_basin_volumes_Å3": {"Ca": 14.1, "Ge": 16.7, "P": 32.1}}, "structure": {"cell": {"a": 7.127, "b": 17.474, "c": 7.056, "beta": 111.73}, "sites": [["Ca", "4e", 0.2157, 0.1831, 0.0117], ["Ca", "4e", 0.2571, 0.0607, 0.5115], ["Ca", "4e", 0.2622, 0.5596, 0.5043], ["Ge", "4e", 0.2092, 0.6259, 0.0303], ["Ge", "4e", 0.3187, 0.742, 0.9158], ["P", "4e", 0.0049, 0.5592, 0.7502], ["P", "4e", 0.0367, 0.6852, 0.224], ["P", "4e", 0.4905, 0.1974, 0.7731], ["P", "4e", 0.4998, 0.5661, 0.2448]], "relaxed_in": "r²SCAN", "starting_structure": "a measured one from the Crystallography Open Database"}, "ground_state": {"method": "r²SCAN", "program": "our DFT code", "energy_above_hull_meV_per_atom": 0, "magnetic_order": "none"}, "notes_on_the_results": {"notes": ["The remaining notes are on the crystal's structure and ground state.", "At its size, the gap in r²SCAN is typically 20 to 40% too narrow, by our tests, and can be under half the real one."]}, "run_times": {"this_property": ["Our DFT code, r²SCAN single point with Bader charges (36 atoms, 60 k-points): 28 s on 16 vCPUs (AMD EPYC)."]}}